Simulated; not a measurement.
{"formula": "Mg3RhAg2", "space_group": "P-3m1", "property": "relaxed structure and formation energy", "method": {"name": "r²SCAN", "program": "dft", "known_error": "On alloys and other crystals with few anions or none in our tests, it missed measured formation enthalpies by 0.05 eV per atom and volumes by 1.5% on average. Its competing phases and elements may have used any of our builds. Put on one zero, their energies agreed within 0.13 meV per atom in nine of ten, but about one magnetic run in fifty ended in another state."}, "notes": ["A learned potential took the relaxation's first steps, and DFT finished it. No distortion of lower symmetry was looked for, except any that an order of spins or orbitals brings, so the crystal may be unstable against one.", "The hull is built from a list of measured and predicted phases of these elements, in the same method. Most of those were relaxed by a learned potential and then loosely by DFT, which in a few left the potential's cell as it was.", "In our tests the cohesive energies of 22 transition metals missed by 0.4 eV per atom on average, and a compound carries its elements' errors in proportion.", "The states at the Fermi level are averaged over about 0.1 eV.", "A label such as Mg1 counts that element's sites, in the structure's order.", "The formation energy is relative to hcp Mg, fcc Rh and fcc Ag."], "structure": {"cell": {"a": 4.543, "c": 11.226}, "sites": [["Mg", "2c", 0, 0, 0.2415], ["Mg", "2d", "1/3", "2/3", 0.0823], ["Mg", "2d", "1/3", "2/3", 0.5915], ["Rh", "2d", "1/3", "2/3", 0.8368], ["Ag", "1a", 0, 0, 0], ["Ag", "1b", 0, 0, 0.5], ["Ag", "2d", "1/3", "2/3", 0.3268]], "relaxed_in": "r²SCAN", "before_relaxation": {"source": "a calculated one from the Alexandria database", "space_group": "P-3m1", "cell": {"a": 4.572, "c": 11.381}, "sites": [["Mg", "2c", 0, 0, 0.2411], ["Mg", "2d", "1/3", "2/3", 0.0819], ["Mg", "2d", "1/3", "2/3", 0.5913], ["Rh", "2d", "1/3", "2/3", 0.8365], ["Ag", "1a", 0, 0, 0], ["Ag", "1b", 0, 0, 0.5], ["Ag", "2d", "1/3", "2/3", 0.3267]]}}, "values": {"formation_energy_eV_per_atom": -0.308, "energy_above_hull_meV_per_atom": 17, "cohesive_energy_eV_per_atom": 3.03, "band_gap_eV": 0.0, "states_at_fermi_level_per_eV_per_atom": 0.29, "unenhanced_sommerfeld_coefficient_mJ_per_K2_per_mol_of_atoms": 0.69, "density_g_per_cm3": 6.48, "volume_Å3_per_atom": 16.72, "magnetic_order": "none", "dimensions_of_bonding": 3, "is_polar": false, "nearest_neighbours_Å": {"Mg–Ag": 2.71, "Mg–Rh": 2.75}, "neighbours": {"Mg1": "5 Ag (1 at 2.71, 3 at 2.79 and 1 at 2.90 Å), 3 Rh at 2.77 Å and 6 Mg (3 at 3.17 and 3 at 3.22 Å)", "Mg2": "4 Ag (1 at 2.75 and 3 at 2.78 Å), 4 Rh (1 at 2.76 and 3 at 2.78 Å) and 6 Mg (3 at 3.17 and 3 at 3.21 Å)", "Mg3": "1 Rh at 2.75 Å, 7 Ag (3 at 2.78, 3 at 2.82 and 1 at 2.97 Å) and 6 Mg (3 at 3.22 and 3 at 3.33 Å)", "Rh": "8 Mg at 2.75 to 2.78 Å and 6 Ag at 3.20 Å", "Ag1": "8 Mg (2 at 2.71 and 6 at 2.78 Å) and 6 Rh at 3.20 Å", "Ag2": "8 Mg (6 at 2.82 and 2 at 2.90 Å) and 6 Ag at 3.27 Å", "Ag3": "8 Mg at 2.75 to 2.97 Å, 3 Rh at 3.20 Å and 3 Ag at 3.27 Å"}, "lowest_mixture_of_other_formulas": [{"formula": "Mg2RhAg", "space_group": "P4/mmm", "share_of_atoms": 0.667, "formation_energy_eV_per_atom": -0.382, "structure_is_from": "OQMD"}, {"formula": "MgAg", "space_group": "Pm-3m", "share_of_atoms": 0.333, "formation_energy_eV_per_atom": -0.211, "structure_is_from": "the Materials Project"}], "energy_above_that_mixture_meV_per_atom": 17}, "notes_on_the_results": {"notes": ["Another structure of this formula, one from Alexandria in space group P4/mmm, lies 15 meV per atom below the crystal. That structure has a formation energy of −0.323 eV per atom and 17.0 Å³ per atom, and is listed with 6 atoms in its primitive cell. On its own mesh of k-points, that structure's gap is zero in r²SCAN.", "No lower state came from starting with parallel or opposed spins."]}, "run_times": {"relaxation_and_ground_state": ["The learned potential PET-MAD, first guess at the structure, which DFT may not use (12 atoms): 10 s on 4 vCPUs (Intel Xeon).", "r²SCAN single point, 8 runs (12 atoms): from 13 s (243 k-points, light settings) to 41 s (243 k-points, spin-polarised, light settings) on 4 vCPUs (Intel Xeon), summing to 3.4 min.", "r²SCAN single point, 4 runs (24 atoms, 128 k-points, spin-polarised, light settings): 13 to 33 s each on 16 vCPUs, summing to 81 s.", "r²SCAN relaxation, 2 runs (12 atoms): 14 s (243 k-points, 5 steps) and 33 s (605 k-points, 4 steps) on 16 vCPUs (Intel Xeon).", "r²SCAN single point with band energies (12 atoms, 243 k-points, bands at 139 k-points): 24 s on 16 vCPUs (Intel Xeon).", "Together these used 55 vCPU-minutes."]}}